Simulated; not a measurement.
{"formula": "Y6PtO12", "space_group": "R-3", "property": "lattice thermal conductivity", "of": {"temperature_K": 600}, "method": {"name": "the phonons' Boltzmann equation with three-phonon, four-phonon and isotope scattering but none by electrons or spins, and wave-like tunnelling between branches, on forces from r²SCAN", "program": "The DFT code, phono3py 4.13 and FourPhonon 1.3, with our own scripts for the force constants", "known_error": "In our test on six metals, against the lattice's part in published calculations that have the electrons' scattering, three came within 15% and three were about 2 to 4 times too high, and four carbides and nitrides that we checked for their high values were 4 to 9 times too high."}, "notes": ["The crystal is taken as perfectly ordered, and any mixing of its elements on one kind of site, as in a solid solution, would usually lower the conductivity, and greatly if their masses differ widely.", "The conductivity is a mean over directions, for the perfect lattice as it is at 0 K, whether or not that survives to this temperature.", "The force constants were fitted to the forces in 74 randomly displaced supercells, without the long-range forces of Born charges, which need a gap.", "In r²SCAN the crystal has no gap, or one of under 0.1 eV. Heat that electrons carry, which is most of a good metal's, is left out, and so is their scattering of phonons. In our test, InAs, InSb and black phosphorus, whose calculated gaps are under 0.1 eV, came within 13% of their measured conductivities. Cu, TiC and θ-TaN came within 15% of the lattice's part in published calculations that have that scattering, but W was 4 times as high. Al was about 2 to 3.5 times as high as published even without it. TiN, HfN, TaC and NbC, which were checked for their high values, were 4 to 9 times as high as published lattice parts.", "The strongest bonds set the cubic forces' share, which says little of a loosely held atom.", "The carriers' medians are weighted by the heat that each mode carries, and that of the free path needn't be the product of the other two. These medians follow whichever modes still carry the heat, so more scattering can raise them.", "Branches are counted from the lowest at each wavevector.", "The phonons' mesh has 375 wavevectors, and a listed mode's share of the heat is that of all its equivalent wavevectors together. The modes nearest Γ also stand for the longer waves that the mesh misses, so their shares, and those of the lowest frequencies, depend on the mesh.", "Tunnelling between branches is in the conductivity, and is left out of the shares of the heat and of the medians.", "An element's sites are numbered in the order in which the structure lists them.", "The heat capacity and the diffusivity too are the vibrations' alone.", "The supercells' electrons are smeared by 0.2 eV, which weakens any anomaly that comes from the Fermi surface.", "Wavevectors q are in the reciprocal axes of the conventional cell.", "The values leave out spin–orbit coupling.", "The remaining notes are on the crystal's structure and ground state.", "The ground state's two gaps alone don't show whether spin–orbit coupling has inverted the bands.", "Without a U, r²SCAN can turn an insulating oxide or halide with moments into a metal.", "The magnetic orders were compared without spin–orbit coupling, which is strong on Pt, and can change which is lowest.", "r²SCAN can give a metal moments that are too large, or that the real one lacks, and can choose the wrong order."], "caution": "Some of these results are doubtful; see the notes after them.", "structure": {"cell": {"a": 9.763, "c": 9.33}, "sites": [["Y", "18f", 0.0432, 0.2549, 0.6449], ["Pt", "3a", 0, 0, 0], ["O", "18f", 0.033, 0.2241, 0.4012], ["O", "18f", 0.0429, 0.1896, 0.8896]], "relaxed_in": "r²SCAN", "starting_structure": "a calculated one from the Alexandria database"}, "values": {"conductivity_W_per_m_K": 2.3, "conductivity_by_axis_W_per_m_K": {"a": 2.2, "b": 2.2, "c": 2.5}, "isotopically_pure_conductivity_W_per_m_K": 2.3, "conductivity_in_100_nm_grains_W_per_m_K": 2.0, "conductivity_by_axis_within_one_100_nm_grain_W_per_m_K": {"a": 1.9, "b": 1.9, "c": 2.1}, "frequency_below_which_heat_is_carried_in_100_nm_grains_cm-1": {"50%": 68, "90%": 300}, "percent_of_heat_by_the_lowest_three_branches_in_100_nm_grains": 75, "lattice_thermal_diffusivity_mm2_per_s": 0.8, "isochoric_heat_capacity_MJ_per_m3_K": 2.89, "heat_carriers": {"median_free_path_nm": 14, "median_speed_km_per_s": 3.2, "median_lifetime_ps": 4.2, "percent_of_heat_capacity_that_carries_half_the_heat": 0.56}, "frequency_below_which_heat_is_carried_cm-1": {"50%": 64, "90%": 208}, "percent_of_heat_by_frequency_cm-1": {"0 to 50": 37, "50 to 100": 42, "100 to 150": 8, "150 to 200": 2, "200 to 250": 1, "250 to 300": 1, "300 to 350": 1, "350 to 400": 1, "400 to 450": 2, "over 450": 4}, "percent_of_heat_by_branch": {"1": 20, "2": 36, "3": 23, "4": 2, "5": 1, "6": 1, "7 to 57": 16}, "modes_that_carry_the_most_heat": [{"branch": 2, "at": "q = (1/5, 0, 0)", "equivalent_wavevectors": 6, "frequency_cm-1": 27, "speed_km_per_s": 3.4, "lifetime_ps": 27, "percent_of_heat": 8.7}, {"branch": 3, "at": "q = (1/5, 0, 0)", "equivalent_wavevectors": 6, "frequency_cm-1": 49, "speed_km_per_s": 6.0, "lifetime_ps": 5.0, "percent_of_heat": 5.1}, {"branch": 3, "at": "q = (0, 1/5, 1/5)", "equivalent_wavevectors": 6, "frequency_cm-1": 66, "speed_km_per_s": 5.8, "lifetime_ps": 5.0, "percent_of_heat": 4.0}, {"branch": 3, "at": "q = (0, 0, 1/5)", "equivalent_wavevectors": 2, "frequency_cm-1": 46, "speed_km_per_s": 6.2, "lifetime_ps": 10, "percent_of_heat": 3.8}, {"branch": 3, "at": "q = (1/5, 0, 1/5)", "equivalent_wavevectors": 6, "frequency_cm-1": 65, "speed_km_per_s": 5.6, "lifetime_ps": 3.7, "percent_of_heat": 2.8}, {"branch": 2, "at": "q = (1/5, 0, 1/5)", "equivalent_wavevectors": 6, "frequency_cm-1": 37, "speed_km_per_s": 3.4, "lifetime_ps": 9.0, "percent_of_heat": 2.5}, {"branch": 1, "at": "q = (0, 0, 1/5)", "equivalent_wavevectors": 2, "frequency_cm-1": 24, "speed_km_per_s": 3.4, "lifetime_ps": 22, "percent_of_heat": 2.4}, {"branch": 2, "at": "q = (0, 0, 1/5)", "equivalent_wavevectors": 2, "frequency_cm-1": 24, "speed_km_per_s": 3.4, "lifetime_ps": 22, "percent_of_heat": 2.4}], "heat_capacity_weighted_anharmonic_linewidth_percent_of_frequency": 5.4, "cubic_forces_at_classical_thermal_displacements_percent_of_harmonic": 23, "four_phonon_percent_of_heat_carrying_phonons_scattering": 13, "tunnelling_percent_of_conductivity": 29}, "ground_state": {"method": "r²SCAN", "program": "dft", "energy_above_hull_meV_per_atom": 49, "magnetic_order": "ferromagnetic", "kind_of_order_is_decided_in_this_method": false}, "notes_on_the_results": {"notes": ["The forces are those of the ferromagnetic state that was calculated, at 0 K. Its spins then have less symmetry than the crystal, so the fit averages the force constants over their domains, and misses the harmonic forces by 2.2%. Heat that the spins carry is left out, and so is their scattering of phonons. That scattering would lower the lattice's part, above all where the spins are disordered.", "The conductivity would be 12% higher without four-phonon scattering, and unchanged in the relaxation-time approximation.", "Our own correction for the longest sound waves, which phono3py's mesh samples poorly, gives 12% of the conductivity.", "The grains' walls are taken to scatter every phonon. The conductivity in grains includes 0.66 W/(m K) of tunnelling, which was calculated again with the walls' scattering added to the modes' widths. The values by axis within one grain include tunnelling.", "Tunnelling isn't calculated again for the mean values without four-phonon scattering and with one isotope of each element, but is held at 0.66 W/(m K).", "By the fitted force constants, the lowest optical mode at Γ is 116 cm⁻¹, with 88% of its kinetic energy on Y and 12% on O; and the lowest mode of the waves that double the cell, at q = (0, 1/2, 1), is 77 cm⁻¹, with 77% of its kinetic energy on Y and 23% on O (13% on O2 and 10% on O1). A mode can be low because its atoms are heavy, so these shares needn't show which atom is held most loosely.", "At 600 K its phonons are strongly damped. Heat then also shifts their frequencies, which is left out, and can change the value by a third or more.", "A separate calculation of its harmonic spectrum, by frozen waves, found no imaginary mode at its own wavevectors.", "The remaining notes are on the crystal's structure and ground state.", "The magnetic order is undecided, since the lowest states are too close to rank with confidence.", "A distortion to a lower symmetry strains the crystal by up to 0.4% and shifts atoms by up to 0.03 Å, which is averaged out in the structure that is given.", "By the formula's charges, its Pt has four 5d electrons, and in an octahedron spin–orbit coupling usually leaves such an ion with no moment (J = 0). So the real crystal may well have no moments on Pt, and no order of them. In our tests K₂OsBr₆ and Ba₂YIrO₆ kept their moments even with the coupling, though both are really non-magnetic (Warzanowski et al., doi:10.1103/PhysRevB.108.125120, 2023; and Hammerath et al., arXiv:1707.06027, 2017).", "Spin–orbit coupling takes the ground state's largest spin moment from 0.61 to 0.38 μB."]}, "run_times": {"this_property": ["Drawing of randomly displaced supercells: 2 s on 4 vCPUs (AMD EPYC).", "r²SCAN single point, 78 runs (spin-polarised): from 29 s (57 atoms, 3×3×3 k-mesh) to 3.4 min (95 atoms, 36 k-points) on 16 vCPUs (AMD EPYC), summing to 1.8 h.", "phono3py and FourPhonon, phonon Boltzmann transport with three-phonon scattering and randomly sampled four-phonon processes, after a fit of force constants to given forces (19 atoms, 375 three-phonon q-points): 6.2 min on 16 vCPUs (AMD EPYC).", "Together these used 31 vCPU-hours."]}}